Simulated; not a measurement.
{"formula": "Cu6Hg3As4S12", "space_group": "R3", "property": "point defect", "of": {"defect": "F on S's site", "site": ["S", "9b", 0.11, 0.3448, 0.7197]}, "method": {"name": "HSE06 supercell at one k-point, with the atoms held where r²SCAN left them after a search in PBEsol, and corrected for its size", "program": "VASP 6.6.1, with our DFT code for the band gap and the permittivities, our DFT code for the step to the valence-band top, and pydefect 0.10.1 for the correction", "known_error": "Twenty donors' levels were 0.13 eV from measured ones on average, but the eight deeper than 0.1 eV were 0.3 off and the worst 1.2. Any check of this hybrid's levels against measurement, here or in the notes, used r²SCAN's step from the supercell's highest filled level to the valence-band top. None was repeated with the hybrid's own step, which is used here. That step is calculated in our DFT code, and is taken to be the same in VASP."}, "notes": ["Only the nearest neighbours are listed, so longer bonds may be left out.", "The remaining notes are on the crystal's structure and ground state.", "r²SCAN puts Cu's and Ag's filled d levels too high, so such a compound's gap is typically 0.6 to 1.1 eV too narrow, and can close."], "structure": {"cell": {"a": 13.78, "c": 9.332}, "sites": [["Cu", "9b", 0.0347, 0.5964, 0], ["Cu", "9b", 0.0515, 0.1551, 0.6728], ["Hg", "9b", 0.109, 0.3638, 0.9971], ["As", "3a", 0, 0, 0.3093], ["As", "9b", 0.1698, 0.1164, 0.9906], ["S", "9b", 0.0386, 0.6099, 0.754], ["S", "9b", 0.0588, 0.1665, 0.4266], ["S", "9b", 0.11, 0.3448, 0.7197], ["S", "9b", 0.1933, 0.1295, 0.7486]], "relaxed_in": "r²SCAN", "starting_structure": "a measured one from the Crystallography Open Database"}, "values": {"host_band_gap_eV": 1.25, "stable_charges": [1, -1], "transition_levels": [{"charges": "+1/-1", "above_valence_band_eV": 0.45, "below_conduction_band_eV": 0.79}]}, "ground_state": {"method": "r²SCAN", "program": "our DFT code", "energy_above_hull_meV_per_atom": 29, "magnetic_order": "none"}, "notes_on_the_results": {"notes": ["Charges from +1 to −3 were calculated, in a supercell of 50 atoms whose images lie 10.1 Å apart. There, at one mean-value k-point, away from Γ, VASP relaxed 22 defect structures with PBEsol, and then, with r²SCAN, the best at each charge that the defect held. A relaxation stops, often at its first step in the second functional, once it is predicted to gain under 4 meV more in the first or 8 meV in the second, and that gain is counted. One that runs out of steps may have up to 50 meV left. The size correction (after Kumagai and Oba) uses a static permittivity of 15.3 to 15.5 by axis, from our DFT code's perturbation theory with r²SCAN. That functional gives this crystal a direct gap of only 0.53 eV, so the permittivity is a rough one, from a coarse k-mesh that avoids the points of high symmetry. Of three sites it is on the one that is lowest at a charge of +1, by 0.35 and 0.62 eV in PBEsol. Its other charges were started only there, and on another site its levels may differ. Of the four sites that S has, only three were calculated.", "VASP then ran HSE06 on four of the defect's structures and on the perfect cell, with the atoms held. Those are the states that were stable in r²SCAN or might become so, and the hybrid hasn't tested any other charge. The valence-band top is the perfect cell's highest level, moved by HSE06's own step from its k-point to the true top, and the gap of 1.2 eV is HSE06's by our DFT code. These values leave out spin–orbit coupling, which hardly changes the ground state's gap. The step from the perfect cell's highest filled level to the valence-band top is 0.28 eV, by two HSE06 runs in our DFT code on r²SCAN's structures: the perfect supercell at its one k-point, and the crystal's own cell on a k-mesh. Having only one k-point shifts that level, usually downwards through the exact exchange, and counting the step from it cancels that error.", "As the Fermi level rises through the gap, the defect's charge goes from +1 to −1. (+1/−1) lies 0.45 eV above the valence-band top and 0.79 eV below the conduction-band bottom. It takes more than one electron at once (negative U), and there the charge 0 lies 0.41 eV higher by a hydrogen-like estimate.", "Counting from the valence-band top, the study from r²SCAN's energies, in the same gap, has (+1/−1) at 0.38 eV.", "At a charge of +1, it has 1 As at 1.83 Å, where S had 1 As at 2.30 Å, 1 Cu at 2.36 Å and 2 Hg at 2.59 Å (of which 1 Cu is now 3.17 Å away and 2 Hg are now 3.01 to 3.15 Å away), and lies 0.5 Å off the site. At a charge of −1, it has 1 As at 1.82 Å, where S had 1 As at 2.30 Å, 1 Cu at 2.36 Å and 2 Hg at 2.59 Å (of which 1 Cu is now 2.56 Å away and 2 Hg are now 2.86 to 3.09 Å away), and lies 1.2 Å off the site, and 2 Hg atoms have moved 0.7 Å towards the defect's site."]}, "run_times": {"this_property": ["Our DFT code, HSE06 single point with band energies (25 atoms, 28 k-points, bands at 2 k-points): 4.8 min on 16 vCPUs (AMD EPYC).", "Our DFT code, r²SCAN single point with band energies (25 atoms, 54 k-points, bands at 4 k-points): 15 s on 16 vCPUs (AMD EPYC).", "Our DFT code, r²SCAN DFPT permittivity and Born charges with their ground state (25 atoms, 3×3×3 k-mesh): 11 min on 16 vCPUs (AMD EPYC).", "Our DFT code, r²SCAN DFPT Γ-point phonons with their ground state (25 atoms, 3×3×3 k-mesh): 2.9 min on 16 vCPUs (AMD EPYC).", "pydefect, finite-size charge corrections, 27 runs: 2 to 3 s each on 4 vCPUs, summing to 70 s.", "Our DFT code, HSE06 single point of the perfect supercell for the step to the valence-band top (50 atoms, 1 k-point): 32 s on 16 vCPUs (Intel Xeon).", "Our DFT code, HSE06 single point with band edges for the step to the valence-band top (25 atoms, 64 k-points): 1.9 min on 16 vCPUs (Intel Xeon).", "Its runs, timed or not, include those on the perfect crystal, and the semilocal search for the defect's structures."]}}